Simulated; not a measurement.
{"formula": "Bi4Au3O12", "space_group": "Im-3", "property": "electric field gradients and quadrupole couplings", "method": {"name": "r²SCAN", "program": "dft", "known_error": "These runs use's own PAW data, which differ from the ground state's."}, "notes": ["Spin–orbit coupling is left out, which can move the gradients at and beside Bi and Au. In our tests it moved some heavy elements' by next to nothing, and Bi's in Bi₂Se₃ by over half."], "caution": "Some of these results are doubtful; see the notes after them.", "values": {"sites": {"Bi": {"Vzz_1e21_V_per_m2": 8.69, "asymmetry": 0.0, "Vzz_axis": "along ⟨111⟩", "isotope": "209Bi", "quadrupole_coupling_size_MHz": 88.7, "highest_NQR_line_MHz": 14.8}, "Au": {"Vzz_1e21_V_per_m2": 15.0, "asymmetry": 0.18, "isotope": "197Au", "quadrupole_coupling_size_MHz": 198, "highest_NQR_line_MHz": 99.7}, "O": {"Vzz_1e21_V_per_m2": -14.4, "asymmetry": 0.25, "isotope": "17O", "quadrupole_coupling_size_MHz": 8.91, "highest_NQR_line_MHz": 2.64}}}, "structure": {"cell": {"a": 8.281}, "sites": [["Bi", "8c", 0.25, 0.25, 0.25], ["Au", "6b", 0, 0.5, 0.5], ["O", "24g", 0, 0.1686, 0.3271]], "relaxed_in": "r²SCAN", "starting_structure": "a calculated one from the Alexandria database"}, "ground_state": {"method": "r²SCAN", "program": "dft", "energy_above_hull_meV_per_atom": 23, "magnetic_order": "none"}, "notes_on_the_results": {"notes": ["The gradients are for atoms at rest. Vzz is the tensor's principal value of largest size. A coupling is the size of eQVzz/h, for the isotope's tabulated quadrupole moment Q (Stone, IAEA, INDC(NDS)-0833, 2021, and for Bi arXiv:2503.19488).", "Among the atoms of Bi, Vzz lies along 4 different directions.", "By Löwdin's projections in the DFT code, Bi's p orbital along the axis of Vzz holds 0.52 electrons, and the two across it 0.54 each on average. These counts move charge from anions to cations, so they compare only between sites with like neighbours, and to about 0.03 electron. In our tests an imbalance of under 0.2 electron followed the gradient poorly.", "The gradient at Au is less sure than the known error says. Those of linear gold(I) were 11 to 38% too small, and those of square-planar gold(III) up to 1.9 mm/s off, most of all where the measured one is near zero.", "At Au and O, a coarser mesh of k-points may change the gradient by up to a quarter, or by 0.04 × 10²¹ V/m² where it is small."]}, "run_times": {"this_property": ["r²SCAN single point with electric field gradients (19 atoms, 9×9×9 k-mesh): 56 s on 4 vCPUs (Intel Xeon).", "r²SCAN single point with electric field gradients on a coarser k-mesh as a check (19 atoms, 7×7×7 k-mesh): 35 s on 4 vCPUs (Intel Xeon).", "r²SCAN single point (19 atoms, 7×7×7 k-mesh): 22 s on 4 vCPUs (AMD EPYC).", "Together these used 7.5 vCPU-minutes."]}}